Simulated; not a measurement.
{"formula": "Ca2CoScO6", "space_group": "P2_1/c", "property": "orbital make-up of the electronic states", "method": {"name": "r²SCAN+U (U = 2.3 eV on Co), with Löwdin's projections of the states", "program": "our DFT code", "known_error": "In our tests on eleven compounds of Cr to Ni, VASP's U, which acts on other orbitals than our DFT code's, gave the d states 1 to 9 points more of the valence edge, in one made the lowest empty state another band's, and moved the d states' centre up by up to 0.4 eV and the anion's p down by up to 0.6 in the five where those were compared, while another choice of orbitals often changes a share by 10 to 60% of itself."}, "notes": ["Our DFT code projects the states on free atoms' orbitals, made orthogonal by Löwdin's method, and our own script averages over energy, so counts and shares are approximate.", "A shell's centre is the mean energy of the middle 80% of its filled states, over all its element's atoms, and its marks are the means around their 10% and 90% points. Its count includes its share of the bonds, so a formally empty shell has one too.", "What a shell has below the lowest energy that is counted, as in the 2s bands of N, O and F, is left out, so its count can be short.", "Energies are from the valence-band top, and states are counted down to −12 eV. A shell may have gaps between its marks, so its centre is a mean and needn't be a level. Weight in a distant band can pull a mark far out, and the centre too.", "The U lowers the filled states of the shell that it acts on and raises the empty ones, so these figures depend on its size.", "The shares of the highest filled and the lowest empty state are means over any states that are degenerate with them. Those within 0.3 eV can differ, since a flatter band nearby can outweigh that state.", "The rest of the states lies in shells that aren't named, such as most elements' outer s, or in no orbital, as between the atoms. Most metals' empty p shells aren't projected on, so their neighbours' counts and shares take in part of that weight.", "The empty d shell of Ca is projected on for the shares, and not for the counts.", "The d shells of Ca and Sc are wide enough to take in part of the neighbours' states, so their weight in the filled states can be too high.", "The remaining notes are on the crystal's structure and ground state.", "In our tests on oxides, the gap in r²SCAN with a U missed measured ones by 0.5 eV on average, and was about as often too wide as too narrow.", "r²SCAN+U can choose the wrong magnetic order, or give one to a crystal that really has none."], "caution": "The crystal's structure or ground state is in some doubt; see the notes after the results.", "structure": {"cell": {"a": 5.34, "b": 5.452, "c": 9.305, "beta": 124.66}, "sites": [["Ca", "4e", 0.2393, 0.0473, 0.75], ["Co", "2a", 0, 0, 0], ["Sc", "2d", 0.5, 0, 0.5], ["O", "4e", 0.1482, 0.222, 0.4586], ["O", "4e", 0.2379, 0.6946, 0.4601], ["O", "4e", 0.3148, 0.0207, 0.2371]], "relaxed_in": "r²SCAN+U (U = 2.3 eV on Co)", "starting_structure": "a calculated one from the Alexandria database"}, "values": {"filled_shells": {"Co 3d": {"electrons_per_atom": 6.7, "centre_eV": -4.65, "lower_mark_eV": -6.3, "upper_mark_eV": -1.3}, "Sc 3d": {"electrons_per_atom": 1.3, "centre_eV": -2.47, "lower_mark_eV": -4.6, "upper_mark_eV": -0.8}, "O 2p": {"electrons_per_atom": 5.0, "centre_eV": -1.88, "lower_mark_eV": -4.4, "upper_mark_eV": -0.3}}, "shares_within_0.3_eV_of_the_valence_band_top_percent": {"O 2p": 91, "Co 3d": 4, "Ca 3d": 2, "Sc 3d": 1, "the rest": 2}, "shares_within_0.3_eV_of_the_conduction_band_bottom_percent": {"Co 3d": 62, "O 2p": 33, "Sc 3d": 2, "Ca 3d": 1, "the rest": 2}, "shares_of_the_highest_filled_state_percent": {"O 2p": 94, "Ca 3d": 2, "Co 3d": 1, "Sc 3d": 1, "the rest": 2}, "shares_of_the_lowest_empty_state_percent": {"Co 3d": 62, "O 2p": 27, "Sc 3d": 6, "Ca 3d": 1, "the rest": 3}}, "ground_state": {"method": "r²SCAN+U", "program": "our DFT code", "energy_above_hull_meV_per_atom": 99, "magnetic_order": "antiferromagnetic"}, "notes_on_the_results": {"notes": ["The remaining notes are on the crystal's structure and ground state.", "The electrons with a U may settle in several states, and this is the lowest that a search found in this cell."]}, "run_times": {"this_property": ["Our DFT code, r²SCAN+U single point with density of states, 2 runs (40 atoms, 4×4×4 k-mesh, 8×8×8 k-mesh for the density of states, spin-polarised): 7.8 to 8.6 min each on 16 vCPUs (AMD EPYC).", "Of these, the runs added for the analysis of the shells (methods run: r²SCAN+U) used 2.1 vCPU-hours.", "Of these, the runs added for the analysis of the band edges (methods run: r²SCAN+U) used 2.3 vCPU-hours.", "A calculation may also rest on runs that weren't added for it."]}}